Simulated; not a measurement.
{"formula": "NbRh3", "space_group": "Pm-3m", "property": "relaxed structure and ground state", "method": {"name": "vdW-DF-cx", "program": "VASP 6.6.1", "in_general": "The crystal is relaxed with density functional theory in VASP, a plane-wave PAW code, using vdW-DF-cx, a nonlocal van der Waals functional, with spin. DFT starts from a learned potential's guess (PET-MAD or PET-OMat) where that lies near the starting structure, and from the starting structure too where the guess goes far. A few collinear magnetic orders are tried wherever a moment survives, and the relaxation keeps the starting symmetry unless such an order lowers it. All this is at 0 K, for perfectly ordered crystals, without zero-point energy, spin–orbit coupling or a Hubbard U. VASP gives the energies, forces and stresses, and our own optimiser moves the atoms and the cell, with the stress corrected for the finite cutoff."}, "values": {"volume_Å3_per_atom": 14.29, "density_g_per_cm3": 11.66, "formation_energy_eV_per_atom": -0.545, "band_gap_eV": 0.0, "magnetic_order": "none"}, "structure": {"cell": {"a": 3.853}, "sites": [["Nb", "1a", 0, 0, 0], ["Rh", "3c", 0, 0.5, 0.5]], "relaxed_in": "vdW-DF-cx", "starting_structure": "a measured one from the Crystallography Open Database", "before_relaxation": {"space_group": "Pm-3m", "cell": {"a": 3.857}, "sites": [["Nb", "1a", 0, 0, 0], ["Rh", "3c", 0, 0.5, 0.5]]}}, "measured": ["Measured at an unlisted temperature: a = 3.857 Å (Transactions of the Metallurgical Society of AIME 230, 1250, 1964; COD 1539040). The relaxed volume is 0.3% smaller."], "notes_on_the_results": {"notes": ["Relaxed NbRh₃: space group Pm-3m, 4 atoms in the primitive cell, 14.29 Å³ per atom, 11.66 g/cm³", "Neighbours: Nb has 12 Rh at 2.72 Å [cuboctahedron]. Rh has 4 Nb at 2.72 Å and 8 Rh at 2.72 Å [cuboctahedron]. The shortest Nb–Nb distance is 3.85 Å.", "Formation energy: −0.545 eV per atom, from bcc Nb (space group Im-3m) and fcc Rh (space group Fm-3m).", "Magnetism: no moments. No lower state came from starting with parallel spins.", "Band gap (vdW-DF-cx): none, so it is a metal. The density of states at the Fermi level, averaged over about 0.1 eV, is 0.53 per eV per atom."]}, "run_times": {"this_calculation": ["VASP, vdW-DF-cx single point, 3 runs (4 atoms, light settings): from 14 s (500 k-points) to 25 s (500 k-points, spin-polarised) on 16 vCPUs (AMD EPYC), summing to 60 s.", "The learned potential PET-OMat, finite-difference Hessian to precondition DFT's relaxation, 2 runs (4 atoms): 9 s each on 4 vCPUs (AMD EPYC).", "VASP, vdW-DF-cx relaxation, 2 runs (4 atoms): 38 s (500 k-points, 2 steps) and 2.1 min (2,048 k-points, 3 steps) on 16 vCPUs.", "VASP, vdW-DF-cx single point with band energies (4 atoms, 686 k-points, bands at 85 k-points): 33 s on 16 vCPUs (Intel Xeon).", "Together these used 69 vCPU-minutes."]}}